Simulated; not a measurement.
{"formula": "Ti6C4As", "space_group": "Cmcm", "property": "electric field gradients and quadrupole couplings", "method": {"name": "r²SCAN", "program": "dft", "known_error": "In our tests on 74 crystals, 83 quadrupole couplings of various elements lay typically 10% from the measured ones, and within 25% four times in five, though small ones can be far off."}, "notes": ["The gradients are for atoms at rest. Vzz is the tensor's principal value of largest size. A coupling is the size of eQVzz/h, for the isotope's tabulated quadrupole moment Q (Stone, IAEA, INDC(NDS)-0833, 2021). A site's number counts its element's sites in the structure's order."], "caution": "Some of these results are doubtful; see the notes after them.", "values": {"sites": {"Ti1": {"Vzz_1e21_V_per_m2": -2.64, "asymmetry": 0.36, "isotope": "49Ti", "quadrupole_coupling_size_MHz": 15.8, "highest_NQR_line_MHz": 3.33}, "Ti2": {"Vzz_1e21_V_per_m2": 5.49, "asymmetry": 0.87, "isotope": "49Ti", "quadrupole_coupling_size_MHz": 32.8, "highest_NQR_line_MHz": 6.46}, "Ti3": {"Vzz_1e21_V_per_m2": 3.6, "asymmetry": 0.09, "isotope": "49Ti", "quadrupole_coupling_size_MHz": 21.5, "highest_NQR_line_MHz": 4.6}, "Ti4": {"Vzz_1e21_V_per_m2": -3.32, "asymmetry": 0.82, "isotope": "49Ti", "quadrupole_coupling_size_MHz": 19.8, "highest_NQR_line_MHz": 3.94}, "C1": {"Vzz_1e21_V_per_m2": 0.29, "asymmetry": 0.31}, "C2": {"Vzz_1e21_V_per_m2": -1.17, "asymmetry": 0.25}, "As": {"Vzz_1e21_V_per_m2": -4.99, "asymmetry": 0.65, "Vzz_axis": "along a", "isotope": "75As", "quadrupole_coupling_size_MHz": 37.5, "highest_NQR_line_MHz": 20.0}}}, "structure": {"cell": {"a": 3.165, "b": 10.261, "c": 16.1}, "sites": [["Ti", "4a", 0, 0, 0], ["Ti", "4c", 0, 0.1478, 0.25], ["Ti", "8f", 0, 0.2744, 0.5771], ["Ti", "8f", 0, 0.4641, 0.1497], ["C", "8f", 0, 0.0913, 0.123], ["C", "8f", 0, 0.3612, 0.0404], ["As", "4c", 0, 0.8377, 0.25]], "relaxed_in": "r²SCAN", "starting_structure": "a calculated one from the Alexandria database"}, "ground_state": {"method": "r²SCAN", "program": "dft", "energy_above_hull_meV_per_atom": 0, "magnetic_order": "none"}, "notes_on_the_results": {"notes": ["By Löwdin's projections, As's p orbital along the axis of Vzz holds 1.31 electrons, and the two across it 1.33 each on average. These counts move charge from anions to cations, so they compare only between sites with like neighbours, and to about 0.03 electron. In our tests an imbalance of under 0.2 electron followed the gradient poorly.", "At Ti1, Ti2, Ti3, Ti4, C1 and C2, a coarser mesh of k-points may change the gradient by up to a quarter, or by 0.04 × 10²¹ V/m² where it is small.", "Where the asymmetry is near 1, Vzz's sign and axis say little."]}, "run_times": {"this_property": ["r²SCAN single point with electric field gradients, 2 runs (22 atoms): 20 s (441 k-points) and 29 s (768 k-points) on 16 vCPUs (AMD EPYC).", "r²SCAN single point (22 atoms, 441 k-points): 23 s on 16 vCPUs (AMD EPYC).", "Together these used 19 vCPU-minutes."]}}